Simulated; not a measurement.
{"material": "Lu on CdS(000-1)", "family": "semiconductors under one contact", "design": {"semiconductor": "CdS", "face": "(000-1)", "contact": "Lu"}, "name": "Lu on CdS(000-1)", "semiconductor": "CdS", "semiconductor_face": "(000-1)", "contact": "Lu", "contact_structure": "hcp", "contact_space_group": "P6_3/mmc", "spin": "none, so any magnetic order is left out", "terminating_element": null, "segregated_element": null, "method": "Periodic cells of alternating semiconductor and contact, each with two interfaces and its own orientation of the contact, which takes the strain. The learned potential PET-MAD chose each cell's endings and arrangement. Our DFT code then relaxed all but the semiconductor's middle in r²SCAN (PAW, 480 eV). A barrier joins r²SCAN's Fermi level to the bulk's HSE06 band edges through the electrostatic potential in that middle, with spin–orbit coupling in the valence edge. It is the named face's, and the interface energy is the mean of that face's and the opposite one's. The interface energy is against the bulk semiconductor and the strained contact, whose strain energy is the learned potential's, at the chemical potentials given, which are in the middle of any range that is left free, and against the pure element for any added atoms. That with no reservoir has each cell at the potentials that favour it least, of those that the two crystals allow. A relaxation has settled once its forces are under 0.12 eV/Å and the next step promises under 0.03 eV, or once they are under 0.35 eV/Å and two steps have gained under 0.03 eV.", "check_against_measurements": {"summary": "The calculated electron barriers were compared with 84 published values, for cleanly laid metals and a few silicides on 16 semiconductors, and their difference between two semiconductors under one contact was 0.42 eV off (root mean square), or 0.38 eV without two partly finished cases. Diamond, SiC, GaN and ZnO were then set aside, as their barriers had been 0.6 to 1.2 eV off in separate checks of changing the contact, and on the other eleven it was 0.30 eV off, against 0.58 eV for predicting none, with barriers that were 0.16 eV too low on average, and nearly 0.4 eV on ZnS, ZnTe and CdTe. The difference between two contacts on one III–V crystal was worse than predicting none, and so was that between two nitrides or other such compounds on Si or Ge. On Ge, counting a later comparison, six of the seven contacts that were calculated under 0.35 eV measure 0.49 to 0.60. The ordered alloys, InAs, GaSb, AlSb, AlP, BP, BAs, BeTe, CdSe, the polar faces of CdS, compound contacts on any of these but Si and Ge, hole barriers, interface energies and the effect of changing the face are unchecked.", "properties": {"electron barrier": {"bar": "missed, with an error in a change of 0.42 eV, against a bar of 0.40 and 1.50 for predicting no change, once two partly finished cases are counted", "least_change_taken_as_resolved": "0.45 eV"}}, "failed": {"a barrier's change between two contacts on one III–V crystal": "an error in a change of 0.22 eV, against a bar of 0.40 and 0.17 for predicting no change", "a barrier's change between two nitrides or other such compounds on Si or Ge": "an error in a change of 0.36 eV, against a bar of 0.40 and 0.26 for predicting no change"}}, "known_limit": "Where our DFT code holds a lanthanide's 4f shell in the core, it uses pslibrary's PAW files with an added f projector. That projector was set by agreement with VASP, so a repeat in VASP isn't wholly independent.", "notes": ["on this polar face the barrier is rough, as the potential's slope in the semiconductor's middle is followed in a straight line to the face", "the 4f electrons of Lu are held in the core, as for a trivalent atom", "every interface is clean and at 0 K; the search lets the outer 3 to 4 Å of each crystal mix, which for a reactive metal can take up most or all of the contact, as that may be only 11 Å thick", "the search is short and can miss the lowest arrangement, and the barriers have no image lowering or band bending", "the k-mesh is shifted to leave out the zone's centre, so states at a band's very edge aren't sampled; a negative barrier means that the Fermi level lies in the band, and its size is rough", "VASP supplied the band edges' small steps from the k-mesh to the true extrema, and the spin–orbit shift", "the search could add or remove outer atoms, so the element that meets the contact needn't be the one that usually ends this face"], "caution": "Some of these results are doubtful; see the notes after them.", "electron_barrier_eV": -0.82, "hole_barrier_eV": 2.98, "hse06_band_gap_eV": 2.16, "interface_energy_J_per_m2": -4.35, "interface_energy_with_no_reservoir_J_per_m2": -3.63, "values_are": "means over the cells", "cells_without_a_result": 0, "barrier_standard_error_eV": 0.14, "barrier_standard_error_is": "from the 0.14 eV by which such a contact's cells usually scatter", "chemical_potentials_against_the_elements_eV": {"Cd": -0.81, "S": -0.81, "Lu": 0.0}, "cells": [{"contact_face": "(0001)", "contact_strains_percent": [2.7, 2.7], "area_angstrom2": 45.2, "formula": "Cd21Lu22S26", "electron_barrier_eV": -0.82, "hole_barrier_eV": 2.98, "interface_energy_J_per_m2": -4.35, "rough_electron_barrier_at_the_opposite_face_eV": 0.33, "depth_of_the_deepest_atom_whose_bonding_differs_from_the_bulks_angstrom": 6.8, "k_mesh": [4, 4, 1], "largest_force_eV_per_angstrom": 0.029, "relaxation_settled": true, "thickest_mixed_layer_angstrom": 4.6, "contact_atoms": 22, "contact_atoms_over_3.6_angstrom_from_the_semiconductors": 8, "structure_from_the_learned_potential": {"lattice_angstrom": [[6.256, 3.612, 0.0], [-6.256, 3.612, 0.0], [0.187, -5.572, 39.826]], "species": ["Lu", "Lu", "Lu", "Lu", "S", "S", "S", "S", "Lu", "Lu", "Lu", "Cd", "S", "S", "S", "Cd", "Cd", "Cd", "Cd", "Cd", "S", "S", "S", "Cd", "Cd", "Cd", "S", "S", "S", "Cd", "Cd", "Cd", "S", "S", "S", "Cd", "Cd", "Cd", "S", "S", "S", "Cd", "Cd", "Cd", "S", "S", "S", "Lu", "Cd", "Cd", "S", "Lu", "Lu", "Cd", "S", "S", "S", "Lu", "Lu", "Lu", "Lu", "Lu", "Lu", "Lu", "Lu", "Lu", "Lu", "Lu", "Lu"], "cartesian_positions_angstrom": [[0.323, 8.841, -14.936], [3.424, 7.05, -14.937], [-2.82, 7.045, -14.937], [0.321, 5.254, -14.955], [2.395, 8.847, -13.204], [5.535, 7.062, -13.223], [2.384, 5.246, -13.234], [-0.716, 7.037, -13.235], [4.461, 8.846, -11.535], [1.358, 10.627, -11.528], [-1.774, 8.848, -11.537], [0.97, 6.37, -10.434], [3.476, 7.048, -9.973], [-2.818, 7.042, -10.017], [0.294, 8.877, -9.968], [4.504, 5.311, -8.098], [-0.041, 4.697, -8.318], [-4.17, 4.816, -5.5], [-2.085, 1.204, -5.5], [0.0, 4.816, -5.5], [-2.085, 3.612, -4.666], [0.0, 0.0, -4.666], [2.085, 3.612, -4.666], [-2.085, 3.612, -2.112], [0.0, 0.0, -2.112], [2.085, 3.612, -2.112], [-4.17, 4.816, -1.277], [-2.085, 1.204, -1.277], [0.0, 4.816, -1.277], [-4.17, 4.816, 1.277], [-2.085, 1.204, 1.277], [0.0, 4.816, 1.277], [-2.085, 3.612, 2.112], [0.0, 0.0, 2.112], [2.085, 3.612, 2.112], [-2.085, 3.612, 4.666], [0.0, 0.0, 4.666], [2.085, 3.612, 4.666], [-4.17, 4.816, 5.5], [-2.085, 1.204, 5.5], [0.0, 4.816, 5.5], [-3.992, 4.732, 7.98], [4.12, 4.831, 7.992], [0.008, 4.944, 8.011], [2.021, 3.537, 8.849], [0.03, 0.15, 8.947], [-1.935, 3.551, 9.127], [0.22, 2.447, 10.505], [4.469, 3.542, 11.265], [-3.254, 4.37, 11.665], [0.38, 4.501, 12.053], [2.322, 3.269, 13.351], [0.517, 6.808, 13.428], [-1.701, 3.217, 13.966], [4.611, 3.21, 14.944], [1.504, 1.473, 15.05], [1.613, 5.101, 15.126], [-0.61, 1.486, 16.679], [-0.564, 5.062, 16.72], [-3.618, 3.307, 16.746], [2.593, 3.256, 16.827], [-2.632, 1.482, 19.453], [-5.767, 3.295, 19.394], [0.477, 3.272, 19.44], [-2.614, 5.088, 19.461], [2.577, 3.288, 22.126], [-0.541, 5.098, 22.129], [-0.546, 1.485, 22.108], [-3.678, 3.296, 22.11]]}, "structure_relaxed_in_r2scan": {"lattice_angstrom": [[6.256, 3.612, 0.0], [-6.256, 3.612, 0.0], [0.204, -5.584, 39.865]], "species": ["Lu", "Lu", "Lu", "Lu", "S", "S", "S", "S", "Lu", "Lu", "Lu", "Cd", "S", "S", "S", "Cd", "Cd", "Cd", "Cd", "Cd", "S", "S", "S", "Cd", "Cd", "Cd", "S", "S", "S", "Cd", "Cd", "Cd", "S", "S", "S", "Cd", "Cd", "Cd", "S", "S", "S", "Cd", "Cd", "Cd", "S", "S", "S", "Lu", "Cd", "Cd", "S", "Lu", "Lu", "Cd", "S", "S", "S", "Lu", "Lu", "Lu", "Lu", "Lu", "Lu", "Lu", "Lu", "Lu", "Lu", "Lu", "Lu"], "cartesian_positions_angstrom": [[0.341, 8.864, -14.878], [3.447, 7.073, -14.876], [-2.796, 7.068, -14.873], [0.34, 5.286, -14.896], [2.406, 8.868, -13.146], [5.552, 7.085, -13.164], [2.399, 5.28, -13.165], [-0.696, 7.07, -13.167], [4.466, 8.886, -11.541], [1.393, 10.651, -11.527], [-1.752, 8.886, -11.517], [0.999, 6.41, -10.271], [3.532, 7.102, -9.897], [-2.797, 7.074, -10.0], [0.314, 8.943, -9.899], [4.468, 5.214, -8.132], [-0.144, 4.527, -8.312], [-4.17, 4.816, -5.5], [-2.085, 1.204, -5.5], [0.0, 4.816, -5.5], [-2.085, 3.612, -4.666], [0.0, 0.0, -4.666], [2.085, 3.612, -4.666], [-2.085, 3.612, -2.112], [0.0, 0.0, -2.112], [2.085, 3.612, -2.112], [-4.17, 4.816, -1.277], [-2.085, 1.204, -1.277], [0.0, 4.816, -1.277], [-4.17, 4.816, 1.277], [-2.085, 1.204, 1.277], [0.0, 4.816, 1.277], [-2.085, 3.612, 2.112], [0.0, 0.0, 2.112], [2.085, 3.612, 2.112], [-2.085, 3.612, 4.666], [0.0, 0.0, 4.666], [2.085, 3.612, 4.666], [-4.17, 4.816, 5.5], [-2.085, 1.204, 5.5], [0.0, 4.816, 5.5], [-4.038, 4.75, 8.005], [4.073, 4.84, 8.015], [-0.011, 4.946, 8.027], [1.976, 3.536, 8.864], [-0.018, 0.169, 8.97], [-1.953, 3.566, 9.128], [0.15, 2.486, 10.535], [4.55, 3.422, 11.283], [-3.22, 4.358, 11.699], [0.478, 4.6, 11.958], [2.277, 3.269, 13.318], [0.58, 6.843, 13.468], [-1.77, 3.195, 14.05], [4.616, 3.215, 14.907], [1.541, 1.487, 15.068], [1.64, 5.104, 15.111], [-0.586, 1.478, 16.723], [-0.558, 5.051, 16.708], [-3.637, 3.296, 16.831], [2.618, 3.265, 16.844], [-2.612, 1.48, 19.52], [-5.743, 3.286, 19.465], [0.523, 3.275, 19.492], [-2.596, 5.086, 19.516], [2.587, 3.279, 22.217], [-0.53, 5.088, 22.209], [-0.538, 1.48, 22.184], [-3.672, 3.291, 22.19]]}}], "notes_on_the_results": {"notes": ["in cell 1 the two interfaces together are rich in the semiconductor's anions, as the search could choose among a face's endings and add atoms; a real contact with fewer to draw on could have another barrier", "at electron barriers under 0.18 eV the Fermi level is inside r²SCAN's own conduction band, whose electrons may hold the barrier up", "in its cell the two crystals have mixed, so the interface isn't abrupt: the barrier there is that of the mixed layer found, and not of the contact's own crystal and face, and the interface energy includes the heat of that reaction, as far as this thin cell and short search let it go", "the search could add or remove atoms at the chemical potentials given, as if from a reservoir, and the interface energy includes what that gained; had the two crystals been their only source, with pure elements left over, the same cells would give −3.63 J/m², or less if those elements reacted in turn", "the calculated gap is 0.2 to 0.4 eV narrower than the measured one"]}, "run_times": ["structure search with the learned potential PET-MAD (69 atoms): 426 s on 16 vCPUs (AMD EPYC).", "r²SCAN relaxation in our DFT code (69 atoms): 261 s on 16 vCPUs (Intel Xeon).", "r²SCAN single point in our DFT code (69 atoms): 294 s on 16 vCPUs (Intel Xeon)."]}